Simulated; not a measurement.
{"formula": "WO2(SeO3)", "space_group": "Cc", "property": "second-order optical susceptibility", "method": {"name": "r²SCAN perturbation theory to third order, for the electrons at low frequency with the ions held", "program": "The DFT code, with our own scripts for the figures over directions", "known_error": "In our tests on 17 crystals with gaps over 1.5 eV in r²SCAN, a main entry was typically 15% from the one measured with infrared light and at worst 3 times it, in NaNO₂, and small entries were far rougher."}, "notes": ["The response has local fields but no excitons, and keeps r²SCAN's own gap, which is about 2.8 eV on its k-mesh, though a mesh can miss the band edges.", "d is half of χ⁽²⁾, in Voigt's notation with x along a, y along b and z normal to both. Symmetry, and Kleinman's at low frequency, gives the entries that aren't listed, and all change sign in the inverted crystal.", "A powder's d is Kurtz and Perry's root mean square over orientations, which ignores phase matching. The largest d is a size, without its sign.", "A direction in square brackets is a lattice vector's.", "The values leave out spin–orbit coupling.", "The remaining notes are on the crystal's structure and ground state.", "The gap in r²SCAN is typically 20 to 30% too narrow, by our tests."], "values": {"powder_d_pm_per_V": 10.7, "largest_d_with_pump_and_harmonic_polarised_alike_pm_per_V": 18.9, "light_polarised_for_that_d": "along [201]", "d_pm_per_V": {"d11": -17.6, "d13": -9.06, "d33": 1.76, "d31": -1.43, "d12": -0.76, "d32": -0.42}, "refractive_indices_for_light_polarised": {"at θ = 75° from z and φ = 0° from x": 1.973, "along b": 2.016, "at θ = 15° from z and φ = 180° from x": 2.303}, "miller_ratio_pm_per_V": 0.267}, "structure": {"cell": {"a": 8.623, "b": 6.612, "c": 7.29, "beta": 110}, "sites": [["W", "4a", 0, 0.0064, 0], ["Se", "4a", 0.0294, 0.4428, 0.2886], ["O", "4a", 0.0097, 0.2861, 0.087], ["O", "4a", 0.2076, 0.0254, 0.577], ["O", "4a", 0.229, 0.4341, 0.4119], ["O", "4a", 0.4479, 0.2241, 0.9196], ["O", "4a", 0.4664, 0.4268, 0.2411]], "relaxed_in": "r²SCAN", "starting_structure": "a calculated one from the Alexandria database"}, "ground_state": {"method": "r²SCAN", "program": "dft", "energy_above_hull_meV_per_atom": 45, "magnetic_order": "none"}, "notes_on_the_results": {"notes": ["Miller's ratio is the powder's d over the cube of the mean linear susceptibility. The run bounds its own numerical error at 0.01 pm/V in an entry of d."]}, "run_times": {"this_property": ["r²SCAN DFPT Raman tensors and χ⁽²⁾ with their ground state (14 atoms, 100 k-points, further k-points of its own for the field's response): 98 s on 16 vCPUs (AMD EPYC)."]}}